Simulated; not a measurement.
{"formula": "Ti2CoAs", "space_group": "P2_1/m", "property": "magnetocrystalline anisotropy and orbital moments", "method": {"name": "r²SCAN with spin–orbit coupling, in the projected form, by second variation, summed by tetrahedra", "program": "dft", "known_error": "On 20 ferromagnetic metals in our tests, given their measured structures and orders, it had the measured easy direction for 16 and the anisotropy constant within a factor of two for 10, but another order can reverse its sign. r²SCAN has no unique form for spins that can tilt. On 60 random magnets with small cells, in the DFT code but with smearing, older PAW data and coarser k-meshes, the spin–orbit part in its multicollinear form, which we trust less, differed from the projected form's by a median of 21%, and had the other sign for 6. In the projected form, second variation came within 10% of self-consistent runs for 56 of the 58 of those that had both."}, "notes": ["The anisotropy is for 0 K, and includes the dipolar energy. We haven't tested the orbital moments against measurements.", "An element's sites are numbered as they come in the structure.", "The remaining notes are on the crystal's structure and ground state.", "r²SCAN puts the magnetic metals Cr, Fe and Co too low in energy beside many of their compounds, so one that has been made can seem unstable, most of all where that element is among its competing phases."], "caution": "The crystal's structure or ground state is in some doubt; see the notes after the results.", "values": {"anisotropy_constant_MJ_per_m3": 0.0017, "anisotropy_energy_meV_per_magnetic_atom": 0.0006, "easy_axis": "[0.88 −0.55 1]", "hard_axis": "[1 −0.12 −0.29]", "direction_is_clear_of_the_k_point_error": false, "orbital_moments_μB": {"spins along [0.88 −0.55 1]": {"Ti2": -0.001, "Co": 0.023}, "spins along [0.17 1 0.13]": {"Ti2": -0.004, "Co": 0.022}}}, "structure": {"cell": {"a": 5.013, "b": 3.542, "c": 7.044, "beta": 109.05}, "sites": [["Ti", "2e", 0.1866, 0.25, 0.4112], ["Ti", "2e", 0.7445, 0.25, 0.9414], ["Co", "2e", 0.1206, 0.25, 0.7923], ["As", "2e", 0.6216, 0.25, 0.2905]], "relaxed_in": "r²SCAN", "starting_structure": "a calculated one from the Alexandria database"}, "ground_state": {"method": "r²SCAN", "program": "dft", "energy_above_hull_meV_per_atom": 113, "magnetic_order": "antiferromagnetic", "kind_of_order_is_decided_in_this_method": false}, "notes_on_the_results": {"notes": ["In the calculated order, spins are opposed in all of the Co–Co pairs at 3.54 Å and in half at 3.93 Å. The real crystal's pattern can be another.", "Spin–orbit coupling is added to the collinear state by second variation. In r²SCAN the spin moments within atomic spheres are Ti2 ±0.07, Co ±0.53 μB.", "The easiest direction comes out as [0.88 −0.55 1]. Spins along [0.17 1 0.13] cost 0.0006 meV per magnetic atom more, and along [1 −0.12 −0.29], the hardest, 0.0109. The barrier between the first two is K = 0.0017 MJ/m³, to within about 0.0025 from the k-points and how they are summed. K is too near its error, so which direction is easier isn't settled. The order has less symmetry than the crystal, and these directions are for one of its domains.", "In meV per magnetic atom, the energy along [0.17 1 0.13] less that along [0.88 −0.55 1] is made of +0.0004 from spin–orbit coupling in second variation with smearing, +0.0001 from removing the smearing and +0.0001 from the dipolar fields between the atoms (without a sample's shape). Half the change in each element's spin–orbit energy is Ti −0.0005, Co +0.0000, As +0.0007. That splits what two elements cause together equally between them, and would add up to the first part if second order were exact.", "Orbital moments are means over a site's atoms, projected on orthogonalised (Löwdin) atomic orbitals, in second variation, and positive where parallel to the atom's spin.", "The dipolar part is summed over the spin density of the run without spin–orbit coupling. It leaves out each atom's field on itself, taking an atom to be all the points that lie nearest to it. With touching spheres as the atoms, it would be +0.0002 meV per magnetic atom, in place of +0.0001.", "In its projected form, r²SCAN sees the spin density only along the direction that is being tested, so a tilt of the spins away from that direction has no exchange field.", "The moments in this calculation differ from the ground state's by up to 0.14 μB, so it may be in another electronic state, with another anisotropy.", "The finest k-mesh has 1,440 points. The directions' energies are summed on it by tetrahedra, which have no smearing but converge more slowly with the k-mesh. The density, the spin and orbital moments and the elements' shares have a Gaussian smearing of 0.1 eV. The PAW data and the cutoff, of 561 eV, are the defaults of the DFT code.", "The remaining notes are on the crystal's structure and ground state.", "The magnetic order is undecided, since the lowest states are too close to rank with confidence. DFT often gives a metal weak moments that the real one lacks, so this one's may not be real."]}, "run_times": {"this_property": ["r²SCAN single point (16 atoms, 180 k-points, spin-polarised): 70 s on 16 vCPUs (Intel Xeon).", "NumPy and SciPy, dipolar sum over the spin density: 6 s on 16 vCPUs (Intel Xeon).", "r²SCAN single point with force-theorem magnetic anisotropy, continued from the converged state (16 atoms, 180 k-points, 1,440-point k-mesh for the non-self-consistent bands, spin-polarised): 16 min on 16 vCPUs (Intel Xeon).", "Together these used 4.6 vCPU-hours."]}}